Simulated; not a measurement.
{"series": "Guests making the same hops into vacancies of amorphous WN, in which only the guest changes", "guest": "Ge", "host": "amorphous WN", "what": "One Ge atom on a site of W, hopping into a vacancy of that site's element beside it. A real glass needn't diffuse by vacancies, which can close up, above all when it's warm.", "method": "Plane-wave PAW DFT in our DFT code, in neutral cells at the host's own lattice, with a Gaussian smearing of 0.1 eV and no vibrational terms. r²SCAN relaxed the atoms to about 0.025 eV/Å, and ran climbing-image elastic bands to 0.06, at the one k-point (¼, ¼, ¼) and without the program's default test that a top has only one unstable direction. Its energies are single points with a search for lower electronic states, on a shifted 2×2×2 mesh, with a smooth cutoff centred on 510 eV, and are extrapolated to no smearing. PBEsol and RPBE have the same structures, scaled to the host's volume in that functional, with no relaxation or search of their own, so a very low barrier can come out negative. They start from r²SCAN's state, or for a foreign guest from V to Ni afresh, with a moment on it.", "search": "The learned potential PET-MAD-S 1.6 tried 24 random vacancies, each with up to three of its nearest like atoms. 24 stayed open at both ends of a hop with a barrier, and each took its easiest such hop. r²SCAN ran 12 of them for the host's own atom, and these are among those that it confirmed. So they aren't a fair sample of all its sites, and probably favour that atom over a guest. A guest starts from that atom's band. The potential also relaxed three bowed paths for it, and r²SCAN ran the lowest that went another way, if that was about as low. Other neighbours' hops, and the vacancy's way back round the guest, weren't tried.", "definitions": "The substitution energy is that of exchanging a host atom for the guest, with both elements as reservoirs. It and the binding count from any lower state to which the host relaxed once its atom was put back (host_settled_by_eV). A vacancy's formation energy is against its own element too. The binding is positive where the guest makes the vacancy cheaper to form. The barrier is the path's top over its start. The activation over the host's own atom is the guest's barrier, less that atom's on the same hop and less the binding. An element's reference is its crystal, relaxed in each functional: diamond-type Ge; body-centred cubic W. A rate is (kT/h) exp(−barrier/kT), with that prefactor assumed, for a guest that is already at the start. It ignores the hop back, and so is no rate of diffusion. Neighbours lie within 0.45 Å of the sum of the two covalent radii. Charges and volumes are Bader's, and are null where the program warned of unstable basins at or beside the guest, and for Be, whose charges proved erratic. Moments are Hirshfeld's, and in a host that is otherwise no magnet a small one on the cell alone may be an artefact. atoms_near lists those within 3.6 Å of the guest, by their x, y and z from it in Å. band is at the one k-point, and gives each image's distance of the guest from its start in Å, and its energy in eV. Of the other bands, an unfinished one was usually stopped as too high, so its top is no saddle, and one to no well ends under 0.05 eV below its top. band's_warnings are the program's own codes. estimated_change_at_a_relaxed_volume_eV comes from the pressures and the bulk modulus, and isn't included in any value.", "lab_check": "This sort of host hasn't been checked. In metallic glasses, changes between guests in the main method's mean activation over the host's own atom missed those in measured activation energies of diffusion by 105% of their size.", "known_errors": "Sites differ, and one guest's barriers in one host scatter by a median 60% of their mean. A missed path leaves a barrier too high. Twice as many bowed paths from another seed moved 48 barriers by a mean of 0.000 eV (0.0% of their mean size). Going from the one k-point to the mesh moved 1309 barriers of voids and vacancies by a mean of 0.05 eV (5% of their mean size), and a 3×3×3 mesh then moved 16 voids' barriers by a mean of 0.02 eV (1% of their mean size). VASP's r²SCAN, on the same structures, differed from 23 barriers by a mean of 0.005 eV (0.5% of their mean size). The test of a top's order left 13 voids' barriers unchanged, 12 of them in metallic glasses. Three more, in trial cells of nitrides, gave no comparison, as the repeat found a lower start. No larger cell was tried.", "the_host": {"cells": "3 periodic cells with no surface, chosen from four or five for a low energy and no strong Bragg peak, though so small a cell can be partly ordered or demixed. Learned potentials quenched them from the melt (NEP89, under 1 GPa, at about 200 and 500 K/ps; PET-MAD-S 1.6 at about 300 K/ps), with springs to keep hot anions from pairing. The learned PET-MAD-S 1.6 annealed each briefly and kept whichever of 360 or more local disturbances, swaps of unlike atoms among them, lowered it, and r²SCAN relaxed it to about zero stress. Such a glass can still settle further, and a deposited film can be more porous, less pure or crystalline.", "atoms_in_a_cell": {"N": 56, "W": 56}, "in_r²SCAN_without_spin": {"density_g_cm3": 14.01, "one_cell's_rough_bulk_modulus_GPa": 280, "states_at_the_Fermi_level_per_eV_and_atom": 0.3, "mean_Bader_charges_e": {"N": -1.47, "W": 1.47}}}, "over_the_hops": {"on_W_sites": {"substitution_energy_eV": {"count": 4, "mean": {"r²SCAN": 1.77, "RPBE": 1.59}, "r²SCAN's_range": [1.21, 2.22], "r²SCAN's_standard_error": 0.21, "methods'_agreement_beyond_0.05_eV": {"on_each_member's_sign": {"agree": 4, "disagree": 0}, "on_each_pair's_order": {"agree": 5, "disagree": 0, "too_close_to_tell": 1}}}, "activation_over_the_host's_own_atom_eV": {"count": 1, "mean": {"r²SCAN": -1.32, "PBEsol": -1.36, "RPBE": -1.3}, "methods'_agreement_beyond_0.05_eV": {"on_each_member's_sign": {"agree": 1, "disagree": 0}}}}}, "hops": [{"hop": 1, "cell": 1, "between_sites_of": "W", "no_barrier": "The guest hardly rests at its start, as its path rises by under 0.05 eV, on the band or in the single points.", "no_binding": "The pair falls from its start with hardly any barrier, so that is no resting place.", "substitution_energy_eV": {"r²SCAN": 1.21, "PBEsol": 1.37, "RPBE": 0.98}, "barrier_of_the_host's_own_atom_eV": {"r²SCAN": 0.86, "PBEsol": 0.86, "RPBE": 0.79}, "vacancy's_formation_energy_with_no_guest_eV": {"PBEsol": 2.28, "RPBE": 1.37}, "in_r²SCAN": {"with_no_vacancy": {"distance_from_the_site_Å": 0.4, "neighbours": {"N": {"count": 2, "shortest_Å": 1.99, "mean_Å": 2.16}, "W": {"count": 7, "shortest_Å": 2.69, "mean_Å": 2.87}}, "charge_e": 0.38, "volume_Å³": 14.0, "moment_μB": 0.0}, "at_the_start": {"neighbours": {"N": {"count": 2, "shortest_Å": 1.92, "mean_Å": 2.0}, "W": {"count": 5, "shortest_Å": 2.57, "mean_Å": 2.84}}, "charge_e": 0.82, "volume_Å³": 13.4, "moment_μB": 0.0}}}, {"hop": 2, "cell": 1, "between_sites_of": "W", "no_barrier": "From both sites the guest relaxed to within 1 Å of one place, so it makes no hop between them.", "no_binding": "The guest's places with and without the vacancy are 1.2 Å apart, so the difference between two sites might count as binding.", "substitution_energy_eV": {"r²SCAN": 1.77, "PBEsol": 1.61, "RPBE": 1.49}, "barrier_of_the_host's_own_atom_eV": {"r²SCAN": 0.85, "PBEsol": 0.78, "RPBE": 0.73}, "vacancy's_formation_energy_with_no_guest_eV": {"r²SCAN": 1.59, "PBEsol": 1.97, "RPBE": 1.27}, "in_r²SCAN": {"with_no_vacancy": {"distance_from_the_site_Å": 0.8, "neighbours": {"N": {"count": 2, "shortest_Å": 1.91, "mean_Å": 1.95}, "W": {"count": 6, "shortest_Å": 2.66, "mean_Å": 2.96}}, "charge_e": 0.79, "volume_Å³": 14.2, "moment_μB": 0.0}, "at_the_start": {"neighbours": {"N": {"count": 2, "shortest_Å": 1.83, "mean_Å": 1.86}, "W": {"count": 4, "shortest_Å": 2.56, "mean_Å": 3.0}}, "charge_e": 1.13, "volume_Å³": 13.8, "moment_μB": 0.0, "atoms_near": "N -0.69 -0.79 1.50; N -0.63 -1.03 -1.45; N 1.49 0.88 1.86; W 2.11 1.44 -0.05; N -2.77 0.94 0.03; W -0.90 0.42 -2.84; N 2.91 -0.31 -0.79; W -0.75 -2.79 1.33; W 0.67 2.60 1.84; W -0.21 3.20 -0.76; N -2.70 -2.09 0.05; W 0.01 -3.20 -1.24; N 1.50 -2.39 -2.14"}}}, {"hop": 3, "cell": 2, "between_sites_of": "W", "substitution_energy_eV": {"r²SCAN": 1.89, "PBEsol": 1.86, "RPBE": 1.95}, "activation_over_the_host's_own_atom_eV": {"r²SCAN": -1.32, "PBEsol": -1.36, "RPBE": -1.3}, "barrier_of_the_host's_own_atom_eV": {"r²SCAN": 1.75, "PBEsol": 1.77, "RPBE": 1.7}, "vacancy's_formation_energy_with_no_guest_eV": {"r²SCAN": 1.21, "PBEsol": 1.61, "RPBE": 0.85}, "in_r²SCAN": {"with_no_vacancy": {"distance_from_the_site_Å": 0.4, "neighbours": {"N": {"count": 4, "shortest_Å": 1.85, "mean_Å": 1.89}, "W": {"count": 5, "shortest_Å": 2.85, "mean_Å": 3.03}}, "charge_e": 2.0, "volume_Å³": 8.5, "moment_μB": 0.0}, "at_the_start": {"neighbours": {"N": {"count": 4, "shortest_Å": 1.76, "mean_Å": 1.89}, "W": {"count": 4, "shortest_Å": 2.84, "mean_Å": 3.06}}, "charge_e": 2.02, "volume_Å³": 9.6, "moment_μB": 0.0, "atoms_near": "N -1.71 -0.14 -0.41; N 0.99 1.41 -0.77; N 1.57 -1.06 -0.22; N -0.14 0.95 1.75; N 0.37 -2.13 1.82; W 0.57 2.66 0.81; W 2.87 0.64 -0.47; W 2.19 -1.49 1.82; W -2.89 -1.41 0.20; N 2.49 0.44 2.24; W 1.52 -2.73 -1.51; N -2.52 -0.97 2.19"}, "at_the_top": {"neighbours": {"N": {"count": 3, "shortest_Å": 1.75, "mean_Å": 1.84}, "W": {"count": 3, "shortest_Å": 2.89, "mean_Å": 3.04}}, "charge_e": 1.88, "volume_Å³": 10.9, "moment_μB": 0.0}, "moving_most_across_the_top": "the guest", "at_the_end": {"neighbours": {"N": {"count": 4, "shortest_Å": 1.8, "mean_Å": 1.86}, "W": {"count": 2, "shortest_Å": 3.14, "mean_Å": 3.16}}, "charge_e": 2.12, "volume_Å³": 8.7, "moment_μB": 0.0}, "jump_Å": 1.87, "neighbours_left_behind": 5, "other_atoms_that_moved_over_1_Å": [], "band": [[0.0, 0.0], [0.3, 0.08], [0.7, -0.18], [1.2, -0.64], [1.3, -0.71], [1.4, -0.68], [1.5, -0.53], [1.6, -0.25], [1.7, -0.59], [1.9, -0.99]], "moved_with_spin": false, "rise_in_the_cell's_pressure_from_start_to_top_GPa": -0.09, "estimated_change_at_a_relaxed_volume_eV": {"barrier": 0.0}}}, {"hop": 4, "cell": 3, "between_sites_of": "W", "left_the_site": "With no vacancy beside it, the guest slid 1.0 Å off the site.", "no_binding": "The guest's places with and without the vacancy are 2.6 Å apart, so the difference between two sites would count as binding.", "doubts": ["At the start, the guest lies over 1 Å from its place in the hop of the host's own atom."], "substitution_energy_eV": {"r²SCAN": 2.22, "PBEsol": 2.14, "RPBE": 1.96}, "barrier_of_the_host's_own_atom_eV": {"r²SCAN": 1.4, "PBEsol": 1.37, "RPBE": 1.48}, "vacancy's_formation_energy_with_no_guest_eV": {"r²SCAN": 0.33, "PBEsol": 0.96, "RPBE": -0.12}, "in_r²SCAN": {"with_no_vacancy": {"distance_from_the_site_Å": 1.0, "neighbours": {"N": {"count": 2, "shortest_Å": 1.86, "mean_Å": 1.92}, "W": {"count": 8, "shortest_Å": 2.54, "mean_Å": 2.88}}, "charge_e": 0.79, "volume_Å³": 11.6, "moment_μB": 0.0}, "at_the_start": {"neighbours": {"N": {"count": 4, "shortest_Å": 1.82, "mean_Å": 1.84}, "W": {"count": 3, "shortest_Å": 2.98, "mean_Å": 3.14}}, "charge_e": 2.14, "volume_Å³": 8.2, "moment_μB": 0.0, "atoms_near": "N 1.18 -0.28 -1.36; N 0.75 1.44 0.83; N -1.53 0.42 -0.94; N -1.02 -1.18 1.03; N 1.52 -1.12 1.90; W -2.89 -0.47 0.55; N 1.31 -2.91 -0.08; W 2.61 0.70 1.73; N -0.65 -2.22 -2.22; W 0.16 -2.68 1.80; W -1.99 -0.51 -2.65; W 0.66 -1.01 -3.17; W 0.18 2.24 2.61; W 1.09 3.26 -0.26; W 3.09 -0.01 -1.55; N -1.03 3.33 -0.39; W -2.47 2.14 -1.44"}, "at_the_top": {"neighbours": {"N": {"count": 5, "shortest_Å": 1.82, "mean_Å": 2.02}, "W": {"count": 4, "shortest_Å": 2.91, "mean_Å": 3.04}}, "charge_e": 2.06, "volume_Å³": 8.2, "moment_μB": 0.0}, "moving_most_across_the_top": "the guest", "at_the_end": {"neighbours": {"N": {"count": 5, "shortest_Å": 1.86, "mean_Å": 1.95}, "W": {"count": 5, "shortest_Å": 2.87, "mean_Å": 3.01}}, "charge_e": 2.12, "volume_Å³": 8.0, "moment_μB": 0.0}, "jump_Å": 1.28, "neighbours_left_behind": 2, "other_atoms_that_moved_over_1_Å": [], "band": [[0.0, 0.0], [0.1, 0.06], [0.1, 0.12], [0.1, 0.17], [0.1, 0.21], [0.1, 0.24], [0.1, 0.28], [0.2, 0.34], [0.5, 0.73], [0.9], [1.3, 1.12]], "moved_with_spin": false, "rise_in_the_cell's_pressure_from_start_to_top_GPa": -1.17, "estimated_change_at_a_relaxed_volume_eV": {"barrier": -0.02}}}], "run_times": ["r²SCAN relaxations and elastic bands in our DFT code, for a hop into a vacancy, 4 runs (111 atoms): 33 to 55 s each on one H200.", "searches for lower electronic states, and single points in r²SCAN, PBEsol and RPBE, in our DFT code, 5 runs (111 to 112 atoms): 30 to 101 s each on one H200.", "a search for paths on the learned potential PET-MAD-S 1.6, 4 runs (111 atoms): 83 to 722 s each on 4 vCPUs (AMD EPYC).", "r²SCAN relaxations and elastic bands in our DFT code, for a hop into a vacancy, 4 runs (111 atoms): 281 to 1,094 s each on 16 vCPUs (AMD EPYC, AMD EPYC 9755, Intel Xeon).", "searches for lower electronic states, and single points in r²SCAN, PBEsol and RPBE, in our DFT code, 4 runs (111 to 112 atoms): 30 to 76 s each on one H100.", "r²SCAN relaxations in our DFT code, of a guest on the host's site, 4 runs (112 atoms): 215 to 307 s each on 8 vCPUs (AMD EPYC).", "searches for lower electronic states, and single points in r²SCAN, PBEsol and RPBE, in our DFT code, 6 runs (111 to 112 atoms): 1,020 to 2,403 s each on 16 vCPUs (AMD EPYC, Intel Xeon).", "r²SCAN relaxation of an element's crystal in our DFT code, 2 runs (1 to 2 atoms): 7 to 9 s each on 8 vCPUs (AMD EPYC).", "PBEsol relaxation of an element's crystal in our DFT code, 2 runs (1 to 2 atoms): 6 to 7 s each on 8 vCPUs (AMD EPYC).", "RPBE relaxation of an element's crystal in our DFT code, 2 runs (1 to 2 atoms): 7 to 8 s each on 8 vCPUs (AMD EPYC)."]}